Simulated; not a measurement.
{"fragment": "SiH3SiH2SiH2", "formula": "Si3H7", "covered_by": "(CH3)3CN*, 4 in the cell, or 2.4 a nm²", "face": "tetragonal MoSi₂(112)", "about": "Part of a network of reactions for the thermal atomic layer deposition of MoSi2 on itself. The slab was cut from the crystal at rev-vdW-DF2's lattice (a = 3.215, c = 7.867 Å), and is 8.3 Å thick, with its lowest 57% of atoms held and Si outermost. In rev-vdW-DF2 it had the lowest surface energy of 19 endings of 9 low-index faces that aren't polar, each in its smallest cell, at chemical potentials midway between those of the film's equilibria with its two neighbouring solids. In rev-vdW-DF2's tests of this slab with Cl, CO and an adatom, a finer k-mesh than the energies' moved an energy of adsorption by up to 0.02 eV (1.8%), a wider cell (where the site was the same) by 0.03 eV (2.3%), and more held layers by 0.09 eV (7.4%), where the percentages are of those energies' mean size. Its outer atoms shift off their symmetric places, in patterns that lie within 0.02 eV a cell of one another. The film is taken to be this form of the crystal, though it may grow in another, or be amorphous.", "method": "Plane-wave PAW DFT in our DFT code. rev-vdW-DF2 made the structures and vibrations, from starts that learned potentials proposed, and r²SCAN+rVV10, optB88-vdW and RPBE are single points on those structures. optB88-vdW is close kin to rev-vdW-DF2, so their agreement shows little. RPBE has no dispersion, so it binds large fragments too weakly, to the slab and to each other. A star marks what is adsorbed. Energies are electronic, with no zero-point energy unless they say so. PET-MAD ran with D3 dispersion. The slab is Mo32Si80, with its lowest 64 atoms held, in a cell of 1.65 nm² by 30 Å, with a dipole correction. Its k-mesh is 2×2 shifted for structures and 2×2 shifted for energies, which are extrapolated from a Gaussian smearing of 0.2 eV. Each energy had a search for lower electronic states. rev-vdW-DF2's also tested for a magnet, and the other methods have spin only where it found one. In a bond or a structure the slab's atoms are marked (s) and the layer's (l), and z is from the slab's highest atom under the layer alone. Atoms count as bonded within 1.22 times the sum of their covalent radii plus 0.1 Å, and hollows of different stacking aren't told apart. Wavenumbers are with the slab held still, so by the reduced mass the stretch of a bond to one of its atoms is too low, by up to about half where that atom is much the lighter. The layer is held still too, so the stretch of a heavy atom's bond to one of its light atoms can be several times too low. The layer's copies are spectators, and whatever the equation names is added to them. Every structure has that same count, which stay whole on the slab but are arranged anew, and its energy is taken against the layer alone, as its own search arranged it, which needn't be the lowest way. What is added can squeeze the spectators into the rest of a small cell, which can cost more than on a wide face at this coverage. Only a metal atom that is added, bare or in a complex, may bond to spectators, and not if one of its ligands is their like. Any other bond to one counts as another species, and so as another step. Whether such a layer would form, or last at a process's temperature, isn't tested here.", "the_layer_alone_in_rev-vdW-DF2": {"copies_by_their_bonds": {"N to 1 Mo and 2 Si": 4}}, "known_errors": ["Against 9 binding energies of H, O and small molecules on Ru, Rh and Ir, derived from measurements, the mean absolute error was 0.33 eV (29% of the mean size) in rev-vdW-DF2, 0.49 (43%) in r²SCAN+rVV10, 0.33 (29%) in optB88-vdW and 0.29 (25%) in RPBE. In rev-vdW-DF2, all of them were too strong. RPBE's error is mostly that of NH₃ and two alkanes, which it binds too weakly or not at all. In rev-vdW-DF2, 7 differences between them of over 0.2 eV (0.61 on average) were 25% off, and 100% had the right sign. So rev-vdW-DF2 missed our pass mark (0.2 eV and 25%, with differences under 50% off and 85% right in sign). Trends between faces are barely tested. No measured case had a halogen, a precursor or a large ligand, or was on Mo or a compound.", "That check is of clean faces. Among spectators only two values were checked, water's binding among O on Ru and CO's barrier to burning among O on Rh (with 0.44 of a layer, against the measured 0.5), and the mean absolute error was 0.18 eV (20% of the mean size) in rev-vdW-DF2, 0.33 (37%) in r²SCAN+rVV10, 0.18 (21%) in optB88-vdW and 0.27 (30%) in RPBE. These are too few for a pass.", "A lower arrangement may exist. A fragment that is no step's reactant has seldom had such a start.", "Of 161 random states and tops on covered faces, a search twice as long from another seed found one lower by over 0.1 eV for 29 (18%), by 1.12 eV at most, and only a higher one for 25. It found one for 1 of the 2 that had none.", "In 14 random cases with no spin in the narrower cells, VASP's r²SCAN+rVV10 gave the saddles' heights over their two ends within 0.008 eV of this program's on average (1.0% of their mean size), and 0.04 eV at worst."], "search": "The learned potential PET-MAD relaxed 72 starts, and then 32 changes to the lowest. Some were set aside, as it broke up (4 starts); it bonded to a spectator (2 starts). Another learned potential relaxed the lowest again. DFT relaxed 3 of the proposed structures.", "reaction": "3 SiH4(g) → SiH3SiH2SiH2* + 2.5 H2(g)", "its_energy_eV": {"covered": {"rev-vdW-DF2": -0.44, "r²SCAN+rVV10": -0.46, "optB88-vdW": -0.5, "RPBE": 0.7, "range": "1.20 eV, 229% of their mean size (0.06 eV without RPBE)", "signs": "differ, but only by RPBE's"}, "clean": {"rev-vdW-DF2": -1.02, "r²SCAN+rVV10": -1.05, "optB88-vdW": -1.06, "RPBE": -0.19}}, "rise_from_the_clean_face_eV": {"rev-vdW-DF2": 0.58, "r²SCAN+rVV10": 0.59, "optB88-vdW": 0.55, "RPBE": 0.9, "range": "0.35 eV, 53% of their mean size (0.04 eV without RPBE)", "signs": "agree"}, "in_rev-vdW-DF2": {"bonded": "Si to 1 Si", "bonded_on_the_clean_face": "Si to 1 Si", "bonds_to_the_slab_Å": {"Si1–Si(s)": [2.42]}, "own_bonds_Å": {"Si1–H2": 1.5, "Si1–H3": 1.5, "Si1–Si4": 2.37, "Si4–H5": 1.5, "Si4–H6": 1.5, "Si4–Si7": 2.35, "Si7–H8": 1.5, "Si7–H9": 1.5, "Si7–H10": 1.5}, "bader_charge_e": -0.15, "bader_charges_e": {"Si1": 1.26, "Si4": 1.24, "Si7": 1.87}, "work_function_eV": {"the_layer_alone": 3.35, "with_it": 3.65}, "wavenumbers_cm-1": "34 52 77 93 120 130 190 245 337 380 395 429 481 490 623 636 692 726 853 890 903 917 921 2114 2129 2133 2140 2144 2148 2176", "to_the_nearest_spectators_Å": ["H3–H(l) 1.98", "Si1–H(l) 2.57", "Si1–H(l) 2.67"], "structure_Å": "Si1 0.00 0.00 2.40; H2 1.42 0.47 2.44; H3 -0.76 1.29 2.41; Si4 -0.32 -0.70 4.64; H5 -1.72 -0.45 5.13; H6 -0.01 -2.13 4.95; Si7 1.13 0.67 5.88; H8 2.54 0.44 5.45; H9 0.81 2.11 5.62; H10 1.05 0.44 7.36; Si(s) -0.29 -0.91 0.18; H(l) -2.45 2.29 2.64; H(l) 1.17 -2.28 2.39; H(l) -2.57 -0.41 1.79"}, "notes": ["Some of the clean face's values are from a cell of another width."], "run_times": ["a search for a fragment's layers with the learned potential PET-MAD (224 atoms): 6,146 s on 16 vCPUs (AMD EPYC).", "anneals by molecular dynamics, and relaxations with a learned potential, and not DFT (168 atoms): 145 s on one shared H100.", "relaxations with a learned potential, and not DFT, 2 runs (168 to 178 atoms): 2 s each on one shared H100.", "rev-vdW-DF2 relaxation of a slab in our DFT code, 5 runs (168 to 178 atoms): 158 to 1,229 s each on 16 vCPUs (AMD EPYC, Intel Xeon).", "rev-vdW-DF2 single point on a slab in our DFT code, with a search for lower electronic states, 4 runs (168 to 178 atoms): 95 to 275 s each on 16 vCPUs (AMD EPYC, Intel Xeon).", "a search for a fragment's poses with the learned potential PET-MAD (122 atoms): 567 s on 16 vCPUs (AMD EPYC).", "a search for a fragment's poses among spectators with the learned potential PET-MAD (178 atoms): 817 s on 16 vCPUs (AMD EPYC).", "r²SCAN+rVV10 single point on a slab in our DFT code, with a search for lower electronic states, 2 runs (168 to 178 atoms): 158 to 254 s each on 16 vCPUs (AMD EPYC).", "optB88-vdW single point on a slab in our DFT code, with a search for lower electronic states, 2 runs (168 to 178 atoms): 49 to 50 s each on 16 vCPUs (AMD EPYC).", "RPBE single point on a slab in our DFT code, with a search for lower electronic states, 2 runs (168 to 178 atoms): 39 to 81 s each on 16 vCPUs (AMD EPYC, Intel Xeon).", "rev-vdW-DF2 force constants of an adsorbate by finite differences in our DFT code, 2 runs (178 atoms): 1,012 to 2,334 s each on 16 vCPUs (Intel Xeon)."]}